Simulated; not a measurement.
{"formula": "SrLaMgRuO6", "space_group": "Pc", "property": "dielectric response", "method": {"name": "r²SCAN finite displacements for the vibrations and the Born charges, by forces and Berry phases, and HSE06 perturbation theory for the electronic permittivity, at 0 K, in its magnetic order", "program": "dft", "known_error": "In our tests of this method on magnetic insulators in which HSE06 gave a value, most of them with a U, the electronic permittivity was typically 5% from the measured one (12 crystals, whose mean errors reached 10%), and the static one typically 7% (15, many measured at room temperature, whose mean errors reached 21%), but no tested crystal had a moment on a 4d or 5d metal."}, "notes": ["Perturbation theory here doesn't take r²SCAN with spin, so the electronic permittivity is HSE06's, on the same structure.", "The indices and the reflectance, at normal incidence, hold well below the gap and above the vibrations, and the polarisability is by Clausius and Mossotti's relation. A single permittivity is a mean over directions, and the single index and the reflectance follow from the mean electronic permittivity. The principal indices are listed lowest first, and the birefringence is their spread.", "Tensors have x along a and y in the plane of a and b, and a Born tensor is that of the atom at its site's listed position, with a row for each direction of the field. An element's sites are numbered in the structure's order.", "The listed frequencies are harmonic, at Γ and transverse, with each degenerate set given once. Stability away from Γ wasn't calculated.", "The static permittivity is for a cell that keeps its shape, so it leaves out any part from a piezoelectric strain.", "The remaining notes are on the crystal's structure and ground state.", "r²SCAN can choose the wrong magnetic order, or give one to a crystal that really has none."], "caution": "Some of these results are doubtful; see the notes after them.", "values": {"static_permittivity": 21.5, "electronic_permittivity": 4.87, "ionic_permittivity": 16.6, "refractive_index": 2.21, "principal_refractive_indices": [2.194, 2.206, 2.217], "birefringence": 0.023, "reflectance_below_the_gap": 0.141, "electronic_polarisability_Å3_per_formula_unit": 16.5, "static_permittivity_tensor": [[20.3, 0, -0.6], [0, 22.7, 0], [-0.6, 0, 21.4]], "electronic_permittivity_tensor": [[4.89, 0, -0.04], [0, 4.87, 0], [-0.04, 0, 4.84]], "born_charges_e": [{"site": "Sr", "mean": 2.5, "tensor": [[2.56, 0.12, -0.09], [0.09, 2.49, -0.07], [0.09, -0.12, 2.45]]}, {"site": "La", "mean": 4.32, "tensor": [[4.48, 0.28, -0.38], [0.31, 4.24, -0.02], [0.25, -0.35, 4.25]]}, {"site": "Mg", "mean": 2.89, "tensor": [[2.89, 0.21, 0.33], [-0.19, 2.91, -0.02], [-0.3, -0.06, 2.89]]}, {"site": "Ru", "mean": 5.3, "tensor": [[5.34, -0.04, 0.13], [0.25, 5.23, 0.11], [-0.29, -0.06, 5.33]]}, {"site": "O1", "mean": -2.46, "tensor": [[-2.9, 0.76, -0.01], [0.69, -2.51, -0.41], [0.03, -0.28, -1.97]]}, {"site": "O2", "mean": -2.55, "tensor": [[-2.29, 0.68, 0.1], [0.73, -3.33, -0.69], [0.13, -0.61, -2.03]]}, {"site": "O3", "mean": -2.47, "tensor": [[-2.57, 0.71, 0.42], [0.78, -2.85, -0.14], [0.48, -0.07, -2.0]]}, {"site": "O4", "mean": -2.51, "tensor": [[-3.11, 0.62, 0.5], [0.7, -2.39, -0.08], [0.64, 0.01, -2.04]]}, {"site": "O5", "mean": -2.48, "tensor": [[-1.79, 0.05, -0.36], [0.09, -2.14, -0.18], [-0.34, -0.26, -3.49]]}, {"site": "O6", "mean": -2.54, "tensor": [[-2.59, 0.09, -0.64], [0.09, -1.65, -0.09], [-0.67, -0.04, -3.39]]}], "infrared_active_frequencies_cm-1": [80, 89, 100, 114, 122, 123, 129, 131, 134, 143, 155, 158, 161, 167, 169, 175, 177, 196, 238, 252, 276, 278, 283, 294, 299, 306, 324, 326, 330, 337, 340, 344, 346, 361, 372, 372, 381, 385, 399, 407, 411, 419, 420, 450, 471, 551, 555, 561, 582, 583, 593, 597, 601, 620, 673, 713, 738], "permittivity_that_each_adds": [0.07, 0.01, 0.01, 0.17, 0.27, 0.5, 0.14, 0.67, 1.28, 1.26, 0.87, 0.9, 1.26, 1.12, 0.23, 0.01, 0.33, 0.0, 0.01, 0.04, 0.03, 0.0, 0.2, 0.06, 0.26, 0.36, 0.66, 0.02, 0.07, 0.84, 0.26, 1.23, 1.12, 0.0, 0.22, 0.02, 0.17, 0.55, 0.0, 0.02, 0.0, 0.01, 0.01, 0.01, 0.0, 0.02, 0.0, 0.0, 0.01, 0.48, 0.43, 0.0, 0.39, 0.0, 0.0, 0.0, 0.0], "other_optical_frequencies_cm-1": [], "highest_polar_longitudinal_frequency_cm-1": 741}, "structure": {"cell": {"a": 5.578, "b": 5.581, "c": 9.638, "beta": 125.26}, "sites": [["Sr", "2a", 0, 0.2258, 0], ["La", "2a", 0.4902, 0.2804, 0.5006], ["Mg", "2a", 0.7459, 0.2472, 0.2502], ["Ru", "2a", 0.2462, 0.2494, 0.75], ["O", "2a", 0.0103, 0.4689, 0.7818], ["O", "2a", 0.0745, 0.0278, 0.2865], ["O", "2a", 0.4304, 0.4816, 0.2159], ["O", "2a", 0.485, 0.0398, 0.713], ["O", "2a", 0.5471, 0.2641, 0.9928], ["O", "2a", 0.9294, 0.2413, 0.5064]], "relaxed_in": "r²SCAN", "starting_structure": "a calculated one from the Materials Project"}, "ground_state": {"method": "r²SCAN", "program": "dft", "energy_above_hull_meV_per_atom": 0, "magnetic_order": "antiferromagnetic"}, "notes_on_the_results": {"notes": ["Of the 16.6 that the ions add to the mean permittivity, 1.28 comes from the vibration at 134 cm⁻¹ (kinetic energy 65% La and 19% Sr). The lowest vibration that adds 0.1 or more is at 114 cm⁻¹ (59% Sr, 23% La and 11% Ru), and adds 0.17. The polar vibrations' mean frequency, weighted by what each adds and taken over inverse squares, is 185 cm⁻¹.", "The lowest optical vibration's kinetic energy is 64% La, 18% O and 17% Sr, and the highest one's 100% O.", "Where the gap without exact exchange is narrow or closed, as it is here, HSE06's electronic permittivity can be far off.", "For comparison, the crystal was relaxed again and calculated wholly in PBEsol, with a U of 3.5 eV on Ru. Its volume there is 1.3% smaller. Its gap on the k-mesh is then 1.49 eV. That gives a mean electronic permittivity of 6.05 and a static one of 22.1, with the lowest vibration at 84 cm⁻¹. That relaxation, and any run in PBEsol with phonons or Berry phases, count in this record's times, but not in its values.", "The remaining notes are on the crystal's structure and ground state.", "Without a U, the gap in r²SCAN of a compound with moments on an open d shell can be several times too narrow.", "The ground state leaves out spin–orbit coupling, which is strong on Ru, and can change or remove the moments, and with them the order and any gap."]}, "run_times": {"this_property": ["r²SCAN finite-difference Γ-point phonons with their ground state (40 atoms, 60 k-points, spin-polarised): 87 min on 16 vCPUs (AMD EPYC).", "r²SCAN single point with Berry-phase polarisation, 61 runs (40 atoms, 100 k-points, spin-polarised): 72 s to 3.0 min each on 16 vCPUs, summing to 1.9 h.", "HSE06 single point (40 atoms, 16 k-points, spin-polarised): 2.5 min on 16 vCPUs (AMD EPYC).", "HSE06 DFPT permittivity and Born charges with their ground state (40 atoms, 16 k-points, further k-points of its own for the field's response, spin-polarised): 11 min on 32 vCPUs (AMD EPYC).", "PBEsol+U single point (40 atoms, 16 k-points, spin-polarised): 44 s on 4 vCPUs (AMD EPYC).", "PBEsol+U single point (40 atoms, 75 k-points, spin-polarised): 34 s on 16 vCPUs (AMD EPYC).", "PBEsol+U relaxation (40 atoms, 16 k-points, spin-polarised, 6 steps): 30 s on 16 vCPUs (AMD EPYC).", "PBEsol+U single point with band energies, 3 runs (40 atoms, 75 k-points, spin-polarised): from 51 s (bands at 17 k-points) to 90 s (bands at 69 k-points) on 16 vCPUs (AMD EPYC), summing to 3.6 min.", "PBEsol+U DFPT Γ-point phonons, permittivity and Born charges with their ground state (40 atoms, 60 k-points, further k-points of its own for the field's response, spin-polarised): 11 min on 16 vCPUs (AMD EPYC).", "Together these used 65 vCPU-hours."]}}